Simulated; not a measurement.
{"series": "Ga on the As site of In₀.₅Ga₀.₅As in a stack of Al₂O₃ on cation-terminated In₀.₅Ga₀.₅As(001), by its depth at interface 1, the upper cation-terminated (001) face of In₀.₅Ga₀.₅As under Al₂O₃", "what_changes": "its depth, and with it the local bonds and strain, and the potential of any built-in field, which in a glass is an accident of this small cell", "about": "These values are gathered from the members' own records, and the series may have further members that aren't given here. A pair of members is compared in the methods that have both. The methods disagree on it if two put it in opposite orders, each by more than any stated margin, and it's otherwise too close to tell if one is within that margin. Signs are counted likewise. A percentage is null where the mean size is within the margin. Agreement between methods doesn't show that they're right.", "quantities": [{"quantity": "the level +2/+1, in eV over the valence edge of In₀.₅Ga₀.₅As", "methods_and_checks": ["Plane-wave PAW DFT, with waves that fade out about a cutoff of 510 eV and end at 561, the one k-point (¼, ¼, ¼) and 0.01 eV of Gaussian smearing. The meta-GGA r²SCAN and the screened hybrid HSE06 each relaxed all the atoms, at a fixed lattice. Each cell is a periodic stack of 200 to 350 atoms or so, and a charge's images are corrected for in a model of layered dielectrics. Each charge has the lowest form that a search found near that site with the charge kept at the defect. Where a level lies outside the stack's gap, one of its charges is only metastable, and may lie several eV over a form that gives its carrier to the bands. A layer's band edges are calculated apart, in the same functional on a k-mesh, and lined up by the potential at its inner atoms. They are the bulk material's, and lack a thin layer's confinement, though a monolayer's are those of the lone sheet. A crystal's have r²SCAN's shift from spin–orbit coupling, which nothing else has, and a glass's lie in the tails of its bands. Against 10 measured levels of dangling bonds at Si and SiC under SiO₂, HSE06 was 0.58 eV off on average (28% of the gap). That failed our check, as it did no better between like cases than predicting no change. On Si its +1/0 levels were on average 0.31 eV too low (28%), and its 0/−1 levels 0.13 eV too high (12%). On SiC those of a C adatom over a second-layer C, which may not be the measured centre, were 2.01 eV too high (62%). Against 46 measured levels of main-group defects in bulk crystals, placed in the middle of such stacks' channels, HSE06 gave a value for 43, and was 0.13 eV off on average (7% of the gap). That missed our marks, but beat predicting no change between like cases. Against 24 measured levels of transition metals placed likewise, HSE06 was 0.18 eV off on average (13% of the gap). That passed our check. Against 9 measured levels in insulators, which are less surely assigned, HSE06 gave a value for 7, and was 0.54 eV off on average (8% of the insulator's calculated gap), mostly too low. That missed our marks, but beat predicting no change between like cases. Against 36 measured valence offsets at insulators, HSE06 was 0.73 eV off on average (36% of their size), mostly too low. That missed our marks, but beat predicting no change between like cases. HSE06's isotropic hyperfine couplings were a median of 22% from 9 measured ones. That missed our marks, but beat predicting no change between like cases. On Al₂O₃ on cation-terminated In₀.₅Ga₀.₅As(001): The disorder of so small a cell leaves a built-in field of about 0.5 V/nm in the film, in HSE06, which shifts its levels with depth."], "members": [{"member": "8.0 Å into the In₀.₅Ga₀.₅As from interface 1, the upper cation-terminated (001) face of In₀.₅Ga₀.₅As under Al₂O₃ (at As57, which was bonded to two Ga and two In)", "HSE06": -0.34, "HISS": -0.31, "TASK": -0.56}, {"member": "2.6 Å into the In₀.₅Ga₀.₅As from interface 1, the upper cation-terminated (001) face of In₀.₅Ga₀.₅As under Al₂O₃ (at As89, which was bonded to two Ga and two In)", "note": "In HSE06 these two charges are never the lowest together. In HSE06 these atoms have left their sites in the clean stack, by up to 2.1 Å: in charge +2 and +1, Ga263 and In99; in charge 0 and −1, In99. The energies and levels of such a charge include that rearrangement. A cell of twice the area moves HSE06's energy of charge +2 by +0.17 eV, +1 by +0.17 eV and 0 by +0.29 eV, so the values aren't converged to better than that.", "HSE06": 0.59, "HISS": 0.78, "TASK": 0.48, "r²SCAN": 0.35}], "agreement": {"margin": 0.05, "HISS against HSE06": {"on_each_member's_sign": {"agree": 2, "disagree": 0}, "on_each_pair's_order": {"agree": 1, "disagree": 0}, "mean_difference": 0.11, "mean_absolute_difference_as_percent_of_the_mean_size": 23.7, "mean_absolute_difference_in_changes_between_members_as_percent_of_their_mean_size": 17.2}, "TASK against HSE06": {"on_each_member's_sign": {"agree": 2, "disagree": 0}, "on_each_pair's_order": {"agree": 1, "disagree": 0}, "mean_difference": -0.165, "mean_absolute_difference_as_percent_of_the_mean_size": 35.5, "mean_absolute_difference_in_changes_between_members_as_percent_of_their_mean_size": 11.8}}}, {"quantity": "the level +1/0, in eV over the valence edge of In₀.₅Ga₀.₅As", "methods_and_checks": ["Plane-wave PAW DFT, with waves that fade out about a cutoff of 510 eV and end at 561, the one k-point (¼, ¼, ¼) and 0.01 eV of Gaussian smearing. The meta-GGA r²SCAN and the screened hybrid HSE06 each relaxed all the atoms, at a fixed lattice. Each cell is a periodic stack of 200 to 350 atoms or so, and a charge's images are corrected for in a model of layered dielectrics. Each charge has the lowest form that a search found near that site with the charge kept at the defect. Where a level lies outside the stack's gap, one of its charges is only metastable, and may lie several eV over a form that gives its carrier to the bands. A layer's band edges are calculated apart, in the same functional on a k-mesh, and lined up by the potential at its inner atoms. They are the bulk material's, and lack a thin layer's confinement, though a monolayer's are those of the lone sheet. A crystal's have r²SCAN's shift from spin–orbit coupling, which nothing else has, and a glass's lie in the tails of its bands. Against 10 measured levels of dangling bonds at Si and SiC under SiO₂, HSE06 was 0.58 eV off on average (28% of the gap). That failed our check, as it did no better between like cases than predicting no change. On Si its +1/0 levels were on average 0.31 eV too low (28%), and its 0/−1 levels 0.13 eV too high (12%). On SiC those of a C adatom over a second-layer C, which may not be the measured centre, were 2.01 eV too high (62%). Against 46 measured levels of main-group defects in bulk crystals, placed in the middle of such stacks' channels, HSE06 gave a value for 43, and was 0.13 eV off on average (7% of the gap). That missed our marks, but beat predicting no change between like cases. Against 24 measured levels of transition metals placed likewise, HSE06 was 0.18 eV off on average (13% of the gap). That passed our check. Against 9 measured levels in insulators, which are less surely assigned, HSE06 gave a value for 7, and was 0.54 eV off on average (8% of the insulator's calculated gap), mostly too low. That missed our marks, but beat predicting no change between like cases. Against 36 measured valence offsets at insulators, HSE06 was 0.73 eV off on average (36% of their size), mostly too low. That missed our marks, but beat predicting no change between like cases. HSE06's isotropic hyperfine couplings were a median of 22% from 9 measured ones. That missed our marks, but beat predicting no change between like cases. On Al₂O₃ on cation-terminated In₀.₅Ga₀.₅As(001): The disorder of so small a cell leaves a built-in field of about 0.5 V/nm in the film, in HSE06, which shifts its levels with depth."], "members": [{"member": "8.0 Å into the In₀.₅Ga₀.₅As from interface 1, the upper cation-terminated (001) face of In₀.₅Ga₀.₅As under Al₂O₃ (at As57, which was bonded to two Ga and two In)", "HSE06": -0.09, "HISS": 0.0, "TASK": -0.29, "r²SCAN": -0.22}, {"member": "2.6 Å into the In₀.₅Ga₀.₅As from interface 1, the upper cation-terminated (001) face of In₀.₅Ga₀.₅As under Al₂O₃ (at As89, which was bonded to two Ga and two In)", "note": "In HSE06 these two charges are never the lowest together. In HSE06 these atoms have left their sites in the clean stack, by up to 2.1 Å: in charge +2 and +1, Ga263 and In99; in charge 0 and −1, In99. The energies and levels of such a charge include that rearrangement. A cell of twice the area moves HSE06's energy of charge +2 by +0.17 eV, +1 by +0.17 eV and 0 by +0.29 eV, so the values aren't converged to better than that.", "HSE06": -0.07, "HISS": -0.22, "TASK": -0.24, "r²SCAN": -0.25}], "agreement": {"margin": 0.05, "HISS against HSE06": {"on_each_member's_sign": {"agree": 1, "disagree": 0, "too_close_to_tell": 1}, "on_each_pair's_order": {"agree": 0, "disagree": 0, "too_close_to_tell": 1}, "mean_difference": -0.03, "mean_absolute_difference_as_percent_of_the_mean_size": 150.0, "mean_absolute_difference_in_changes_between_members_as_percent_of_their_mean_size": null}, "TASK against HSE06": {"on_each_member's_sign": {"agree": 2, "disagree": 0}, "on_each_pair's_order": {"agree": 0, "disagree": 0, "too_close_to_tell": 1}, "mean_difference": -0.185, "mean_absolute_difference_as_percent_of_the_mean_size": 231.2, "mean_absolute_difference_in_changes_between_members_as_percent_of_their_mean_size": null}, "r²SCAN against HSE06": {"on_each_member's_sign": {"agree": 2, "disagree": 0}, "on_each_pair's_order": {"agree": 0, "disagree": 0, "too_close_to_tell": 1}, "mean_difference": -0.155, "mean_absolute_difference_as_percent_of_the_mean_size": 193.8, "mean_absolute_difference_in_changes_between_members_as_percent_of_their_mean_size": null}}}, {"quantity": "the level 0/−1, in eV over the valence edge of In₀.₅Ga₀.₅As", "methods_and_checks": ["Plane-wave PAW DFT, with waves that fade out about a cutoff of 510 eV and end at 561, the one k-point (¼, ¼, ¼) and 0.01 eV of Gaussian smearing. The meta-GGA r²SCAN and the screened hybrid HSE06 each relaxed all the atoms, at a fixed lattice. Each cell is a periodic stack of 200 to 350 atoms or so, and a charge's images are corrected for in a model of layered dielectrics. Each charge has the lowest form that a search found near that site with the charge kept at the defect. Where a level lies outside the stack's gap, one of its charges is only metastable, and may lie several eV over a form that gives its carrier to the bands. A layer's band edges are calculated apart, in the same functional on a k-mesh, and lined up by the potential at its inner atoms. They are the bulk material's, and lack a thin layer's confinement, though a monolayer's are those of the lone sheet. A crystal's have r²SCAN's shift from spin–orbit coupling, which nothing else has, and a glass's lie in the tails of its bands. Against 10 measured levels of dangling bonds at Si and SiC under SiO₂, HSE06 was 0.58 eV off on average (28% of the gap). That failed our check, as it did no better between like cases than predicting no change. On Si its +1/0 levels were on average 0.31 eV too low (28%), and its 0/−1 levels 0.13 eV too high (12%). On SiC those of a C adatom over a second-layer C, which may not be the measured centre, were 2.01 eV too high (62%). Against 46 measured levels of main-group defects in bulk crystals, placed in the middle of such stacks' channels, HSE06 gave a value for 43, and was 0.13 eV off on average (7% of the gap). That missed our marks, but beat predicting no change between like cases. Against 24 measured levels of transition metals placed likewise, HSE06 was 0.18 eV off on average (13% of the gap). That passed our check. Against 9 measured levels in insulators, which are less surely assigned, HSE06 gave a value for 7, and was 0.54 eV off on average (8% of the insulator's calculated gap), mostly too low. That missed our marks, but beat predicting no change between like cases. Against 36 measured valence offsets at insulators, HSE06 was 0.73 eV off on average (36% of their size), mostly too low. That missed our marks, but beat predicting no change between like cases. HSE06's isotropic hyperfine couplings were a median of 22% from 9 measured ones. That missed our marks, but beat predicting no change between like cases. On Al₂O₃ on cation-terminated In₀.₅Ga₀.₅As(001): The disorder of so small a cell leaves a built-in field of about 0.5 V/nm in the film, in HSE06, which shifts its levels with depth."], "members": [{"member": "8.0 Å into the In₀.₅Ga₀.₅As from interface 1, the upper cation-terminated (001) face of In₀.₅Ga₀.₅As under Al₂O₃ (at As57, which was bonded to two Ga and two In)", "HSE06": 0.45, "HISS": 0.54, "TASK": 0.36, "r²SCAN": 0.22}, {"member": "5.0 Å into the In₀.₅Ga₀.₅As from interface 1, the upper cation-terminated (001) face of In₀.₅Ga₀.₅As under Al₂O₃ (at As75, which was bonded to two Ga and two In)", "HSE06": 0.43, "HISS": 0.51, "TASK": 0.32, "r²SCAN": 0.21}, {"member": "2.6 Å into the In₀.₅Ga₀.₅As from interface 1, the upper cation-terminated (001) face of In₀.₅Ga₀.₅As under Al₂O₃ (at As89, which was bonded to two Ga and two In)", "note": "In HSE06 these two charges are never the lowest together. In HSE06 these atoms have left their sites in the clean stack, by up to 2.1 Å: in charge +2 and +1, Ga263 and In99; in charge 0 and −1, In99. The energies and levels of such a charge include that rearrangement. A cell of twice the area moves HSE06's energy of charge +2 by +0.17 eV, +1 by +0.17 eV and 0 by +0.29 eV, so the values aren't converged to better than that.", "HSE06": 1.23, "HISS": 1.52, "TASK": 1.1, "r²SCAN": 0.85}], "agreement": {"margin": 0.05, "HISS against HSE06": {"on_each_member's_sign": {"agree": 3, "disagree": 0}, "on_each_pair's_order": {"agree": 2, "disagree": 0, "too_close_to_tell": 1}, "mean_difference": 0.153, "mean_absolute_difference_as_percent_of_the_mean_size": 21.8, "mean_absolute_difference_in_changes_between_members_as_percent_of_their_mean_size": 26.3}, "TASK against HSE06": {"on_each_member's_sign": {"agree": 3, "disagree": 0}, "on_each_pair's_order": {"agree": 2, "disagree": 0, "too_close_to_tell": 1}, "mean_difference": -0.11, "mean_absolute_difference_as_percent_of_the_mean_size": 15.6, "mean_absolute_difference_in_changes_between_members_as_percent_of_their_mean_size": 5.0}, "r²SCAN against HSE06": {"on_each_member's_sign": {"agree": 3, "disagree": 0}, "on_each_pair's_order": {"agree": 2, "disagree": 0, "too_close_to_tell": 1}, "mean_difference": -0.277, "mean_absolute_difference_as_percent_of_the_mean_size": 39.3, "mean_absolute_difference_in_changes_between_members_as_percent_of_their_mean_size": 20.0}}}, {"quantity": "the level −1/−2, in eV over the valence edge of In₀.₅Ga₀.₅As", "methods_and_checks": ["Plane-wave PAW DFT, with waves that fade out about a cutoff of 510 eV and end at 561, the one k-point (¼, ¼, ¼) and 0.01 eV of Gaussian smearing. The meta-GGA r²SCAN and the screened hybrid HSE06 each relaxed all the atoms, at a fixed lattice. Each cell is a periodic stack of 200 to 350 atoms or so, and a charge's images are corrected for in a model of layered dielectrics. Each charge has the lowest form that a search found near that site with the charge kept at the defect. Where a level lies outside the stack's gap, one of its charges is only metastable, and may lie several eV over a form that gives its carrier to the bands. A layer's band edges are calculated apart, in the same functional on a k-mesh, and lined up by the potential at its inner atoms. They are the bulk material's, and lack a thin layer's confinement, though a monolayer's are those of the lone sheet. A crystal's have r²SCAN's shift from spin–orbit coupling, which nothing else has, and a glass's lie in the tails of its bands. Against 10 measured levels of dangling bonds at Si and SiC under SiO₂, HSE06 was 0.58 eV off on average (28% of the gap). That failed our check, as it did no better between like cases than predicting no change. On Si its +1/0 levels were on average 0.31 eV too low (28%), and its 0/−1 levels 0.13 eV too high (12%). On SiC those of a C adatom over a second-layer C, which may not be the measured centre, were 2.01 eV too high (62%). Against 46 measured levels of main-group defects in bulk crystals, placed in the middle of such stacks' channels, HSE06 gave a value for 43, and was 0.13 eV off on average (7% of the gap). That missed our marks, but beat predicting no change between like cases. Against 24 measured levels of transition metals placed likewise, HSE06 was 0.18 eV off on average (13% of the gap). That passed our check. Against 9 measured levels in insulators, which are less surely assigned, HSE06 gave a value for 7, and was 0.54 eV off on average (8% of the insulator's calculated gap), mostly too low. That missed our marks, but beat predicting no change between like cases. Against 36 measured valence offsets at insulators, HSE06 was 0.73 eV off on average (36% of their size), mostly too low. That missed our marks, but beat predicting no change between like cases. HSE06's isotropic hyperfine couplings were a median of 22% from 9 measured ones. That missed our marks, but beat predicting no change between like cases. On Al₂O₃ on cation-terminated In₀.₅Ga₀.₅As(001): The disorder of so small a cell leaves a built-in field of about 0.5 V/nm in the film, in HSE06, which shifts its levels with depth."], "members": [{"member": "8.0 Å into the In₀.₅Ga₀.₅As from interface 1, the upper cation-terminated (001) face of In₀.₅Ga₀.₅As under Al₂O₃ (at As57, which was bonded to two Ga and two In)", "HSE06": 0.78, "HISS": 0.94, "TASK": 0.76, "r²SCAN": 0.59}, {"member": "5.0 Å into the In₀.₅Ga₀.₅As from interface 1, the upper cation-terminated (001) face of In₀.₅Ga₀.₅As under Al₂O₃ (at As75, which was bonded to two Ga and two In)", "HSE06": 0.76, "HISS": 0.91, "TASK": 0.73, "r²SCAN": 0.57}, {"member": "2.6 Å into the In₀.₅Ga₀.₅As from interface 1, the upper cation-terminated (001) face of In₀.₅Ga₀.₅As under Al₂O₃ (at As89, which was bonded to two Ga and two In)", "note": "In HSE06 these two charges are never the lowest together. In HSE06 these atoms have left their sites in the clean stack, by up to 2.1 Å: in charge +2 and +1, Ga263 and In99; in charge 0 and −1, In99. The energies and levels of such a charge include that rearrangement. A cell of twice the area moves HSE06's energy of charge +2 by +0.17 eV, +1 by +0.17 eV and 0 by +0.29 eV, so the values aren't converged to better than that.", "HSE06": 0.95, "HISS": 1.13, "TASK": 0.81, "r²SCAN": 0.73}], "agreement": {"margin": 0.05, "HISS against HSE06": {"on_each_member's_sign": {"agree": 3, "disagree": 0}, "on_each_pair's_order": {"agree": 2, "disagree": 0, "too_close_to_tell": 1}, "mean_difference": 0.163, "mean_absolute_difference_as_percent_of_the_mean_size": 19.7, "mean_absolute_difference_in_changes_between_members_as_percent_of_their_mean_size": 15.8}, "TASK against HSE06": {"on_each_member's_sign": {"agree": 3, "disagree": 0}, "on_each_pair's_order": {"agree": 1, "disagree": 0, "too_close_to_tell": 2}, "mean_difference": -0.0633, "mean_absolute_difference_as_percent_of_the_mean_size": 7.6, "mean_absolute_difference_in_changes_between_members_as_percent_of_their_mean_size": 63.2}, "r²SCAN against HSE06": {"on_each_member's_sign": {"agree": 3, "disagree": 0}, "on_each_pair's_order": {"agree": 2, "disagree": 0, "too_close_to_tell": 1}, "mean_difference": -0.2, "mean_absolute_difference_as_percent_of_the_mean_size": 24.1, "mean_absolute_difference_in_changes_between_members_as_percent_of_their_mean_size": 15.8}}}, {"quantity": "the formation energy of charge +2, in eV, with atoms exchanged with their elements and the Fermi level at the valence edge of In₀.₅Ga₀.₅As", "methods_and_checks": ["Plane-wave PAW DFT, with waves that fade out about a cutoff of 510 eV and end at 561, the one k-point (¼, ¼, ¼) and 0.01 eV of Gaussian smearing. The meta-GGA r²SCAN and the screened hybrid HSE06 each relaxed all the atoms, at a fixed lattice. Each cell is a periodic stack of 200 to 350 atoms or so, and a charge's images are corrected for in a model of layered dielectrics. Each charge has the lowest form that a search found near that site with the charge kept at the defect. Where a level lies outside the stack's gap, one of its charges is only metastable, and may lie several eV over a form that gives its carrier to the bands. A layer's band edges are calculated apart, in the same functional on a k-mesh, and lined up by the potential at its inner atoms. They are the bulk material's, and lack a thin layer's confinement, though a monolayer's are those of the lone sheet. A crystal's have r²SCAN's shift from spin–orbit coupling, which nothing else has, and a glass's lie in the tails of its bands. Against 10 measured levels of dangling bonds at Si and SiC under SiO₂, HSE06 was 0.58 eV off on average (28% of the gap). That failed our check, as it did no better between like cases than predicting no change. On Si its +1/0 levels were on average 0.31 eV too low (28%), and its 0/−1 levels 0.13 eV too high (12%). On SiC those of a C adatom over a second-layer C, which may not be the measured centre, were 2.01 eV too high (62%). Against 46 measured levels of main-group defects in bulk crystals, placed in the middle of such stacks' channels, HSE06 gave a value for 43, and was 0.13 eV off on average (7% of the gap). That missed our marks, but beat predicting no change between like cases. Against 24 measured levels of transition metals placed likewise, HSE06 was 0.18 eV off on average (13% of the gap). That passed our check. Against 9 measured levels in insulators, which are less surely assigned, HSE06 gave a value for 7, and was 0.54 eV off on average (8% of the insulator's calculated gap), mostly too low. That missed our marks, but beat predicting no change between like cases. Against 36 measured valence offsets at insulators, HSE06 was 0.73 eV off on average (36% of their size), mostly too low. That missed our marks, but beat predicting no change between like cases. HSE06's isotropic hyperfine couplings were a median of 22% from 9 measured ones. That missed our marks, but beat predicting no change between like cases. On Al₂O₃ on cation-terminated In₀.₅Ga₀.₅As(001): The disorder of so small a cell leaves a built-in field of about 0.5 V/nm in the film, in HSE06, which shifts its levels with depth."], "members": [{"member": "8.0 Å into the In₀.₅Ga₀.₅As from interface 1, the upper cation-terminated (001) face of In₀.₅Ga₀.₅As under Al₂O₃ (at As57, which was bonded to two Ga and two In)", "HSE06": 2.72, "HISS": 2.81}, {"member": "2.6 Å into the In₀.₅Ga₀.₅As from interface 1, the upper cation-terminated (001) face of In₀.₅Ga₀.₅As under Al₂O₃ (at As89, which was bonded to two Ga and two In)", "note": "In HSE06 these atoms have left their sites in the clean stack, by up to 2.1 Å: in charge +2 and +1, Ga263 and In99; in charge 0 and −1, In99. The energies and levels of such a charge include that rearrangement. A cell of twice the area moves HSE06's energy of charge +2 by +0.17 eV, +1 by +0.17 eV and 0 by +0.29 eV, so the values aren't converged to better than that.", "HSE06": 0.68, "HISS": 0.56, "r²SCAN": 1.19}], "agreement": {"margin": 0.05, "all methods": {"on_each_member's_sign": {"agree": 2, "disagree": 0}, "on_each_pair's_order": {"agree": 1, "disagree": 0}}, "HISS against HSE06": {"on_each_member's_sign": {"agree": 2, "disagree": 0}, "on_each_pair's_order": {"agree": 1, "disagree": 0}, "mean_difference": -0.015, "mean_absolute_difference_as_percent_of_the_mean_size": 6.2, "mean_absolute_difference_in_changes_between_members_as_percent_of_their_mean_size": 10.3}}}, {"quantity": "the formation energy of charge +1, in eV, with atoms exchanged with their elements and the Fermi level at the valence edge of In₀.₅Ga₀.₅As", "methods_and_checks": ["Plane-wave PAW DFT, with waves that fade out about a cutoff of 510 eV and end at 561, the one k-point (¼, ¼, ¼) and 0.01 eV of Gaussian smearing. The meta-GGA r²SCAN and the screened hybrid HSE06 each relaxed all the atoms, at a fixed lattice. Each cell is a periodic stack of 200 to 350 atoms or so, and a charge's images are corrected for in a model of layered dielectrics. Each charge has the lowest form that a search found near that site with the charge kept at the defect. Where a level lies outside the stack's gap, one of its charges is only metastable, and may lie several eV over a form that gives its carrier to the bands. A layer's band edges are calculated apart, in the same functional on a k-mesh, and lined up by the potential at its inner atoms. They are the bulk material's, and lack a thin layer's confinement, though a monolayer's are those of the lone sheet. A crystal's have r²SCAN's shift from spin–orbit coupling, which nothing else has, and a glass's lie in the tails of its bands. Against 10 measured levels of dangling bonds at Si and SiC under SiO₂, HSE06 was 0.58 eV off on average (28% of the gap). That failed our check, as it did no better between like cases than predicting no change. On Si its +1/0 levels were on average 0.31 eV too low (28%), and its 0/−1 levels 0.13 eV too high (12%). On SiC those of a C adatom over a second-layer C, which may not be the measured centre, were 2.01 eV too high (62%). Against 46 measured levels of main-group defects in bulk crystals, placed in the middle of such stacks' channels, HSE06 gave a value for 43, and was 0.13 eV off on average (7% of the gap). That missed our marks, but beat predicting no change between like cases. Against 24 measured levels of transition metals placed likewise, HSE06 was 0.18 eV off on average (13% of the gap). That passed our check. Against 9 measured levels in insulators, which are less surely assigned, HSE06 gave a value for 7, and was 0.54 eV off on average (8% of the insulator's calculated gap), mostly too low. That missed our marks, but beat predicting no change between like cases. Against 36 measured valence offsets at insulators, HSE06 was 0.73 eV off on average (36% of their size), mostly too low. That missed our marks, but beat predicting no change between like cases. HSE06's isotropic hyperfine couplings were a median of 22% from 9 measured ones. That missed our marks, but beat predicting no change between like cases. On Al₂O₃ on cation-terminated In₀.₅Ga₀.₅As(001): The disorder of so small a cell leaves a built-in field of about 0.5 V/nm in the film, in HSE06, which shifts its levels with depth."], "members": [{"member": "8.0 Å into the In₀.₅Ga₀.₅As from interface 1, the upper cation-terminated (001) face of In₀.₅Ga₀.₅As under Al₂O₃ (at As57, which was bonded to two Ga and two In)", "HSE06": 2.38, "HISS": 2.5, "r²SCAN": 2.35}, {"member": "2.6 Å into the In₀.₅Ga₀.₅As from interface 1, the upper cation-terminated (001) face of In₀.₅Ga₀.₅As under Al₂O₃ (at As89, which was bonded to two Ga and two In)", "note": "In HSE06 these atoms have left their sites in the clean stack, by up to 2.1 Å: in charge +2 and +1, Ga263 and In99; in charge 0 and −1, In99. The energies and levels of such a charge include that rearrangement. A cell of twice the area moves HSE06's energy of charge +2 by +0.17 eV, +1 by +0.17 eV and 0 by +0.29 eV, so the values aren't converged to better than that.", "HSE06": 1.27, "HISS": 1.34, "r²SCAN": 1.53}], "agreement": {"margin": 0.05, "all methods": {"on_each_member's_sign": {"agree": 2, "disagree": 0}, "on_each_pair's_order": {"agree": 1, "disagree": 0}}, "HISS against HSE06": {"on_each_member's_sign": {"agree": 2, "disagree": 0}, "on_each_pair's_order": {"agree": 1, "disagree": 0}, "mean_difference": 0.095, "mean_absolute_difference_as_percent_of_the_mean_size": 5.2, "mean_absolute_difference_in_changes_between_members_as_percent_of_their_mean_size": 4.5}, "r²SCAN against HSE06": {"on_each_member's_sign": {"agree": 2, "disagree": 0}, "on_each_pair's_order": {"agree": 1, "disagree": 0}, "mean_difference": 0.115, "mean_absolute_difference_as_percent_of_the_mean_size": 7.9, "mean_absolute_difference_in_changes_between_members_as_percent_of_their_mean_size": 26.1}}}, {"quantity": "the formation energy of charge 0, in eV, with atoms exchanged with their elements", "methods_and_checks": ["Plane-wave PAW DFT, with waves that fade out about a cutoff of 510 eV and end at 561, the one k-point (¼, ¼, ¼) and 0.01 eV of Gaussian smearing. The meta-GGA r²SCAN and the screened hybrid HSE06 each relaxed all the atoms, at a fixed lattice. Each cell is a periodic stack of 200 to 350 atoms or so, and a charge's images are corrected for in a model of layered dielectrics. Each charge has the lowest form that a search found near that site with the charge kept at the defect. Where a level lies outside the stack's gap, one of its charges is only metastable, and may lie several eV over a form that gives its carrier to the bands. A layer's band edges are calculated apart, in the same functional on a k-mesh, and lined up by the potential at its inner atoms. They are the bulk material's, and lack a thin layer's confinement, though a monolayer's are those of the lone sheet. A crystal's have r²SCAN's shift from spin–orbit coupling, which nothing else has, and a glass's lie in the tails of its bands. Against 10 measured levels of dangling bonds at Si and SiC under SiO₂, HSE06 was 0.58 eV off on average (28% of the gap). That failed our check, as it did no better between like cases than predicting no change. On Si its +1/0 levels were on average 0.31 eV too low (28%), and its 0/−1 levels 0.13 eV too high (12%). On SiC those of a C adatom over a second-layer C, which may not be the measured centre, were 2.01 eV too high (62%). Against 46 measured levels of main-group defects in bulk crystals, placed in the middle of such stacks' channels, HSE06 gave a value for 43, and was 0.13 eV off on average (7% of the gap). That missed our marks, but beat predicting no change between like cases. Against 24 measured levels of transition metals placed likewise, HSE06 was 0.18 eV off on average (13% of the gap). That passed our check. Against 9 measured levels in insulators, which are less surely assigned, HSE06 gave a value for 7, and was 0.54 eV off on average (8% of the insulator's calculated gap), mostly too low. That missed our marks, but beat predicting no change between like cases. Against 36 measured valence offsets at insulators, HSE06 was 0.73 eV off on average (36% of their size), mostly too low. That missed our marks, but beat predicting no change between like cases. HSE06's isotropic hyperfine couplings were a median of 22% from 9 measured ones. That missed our marks, but beat predicting no change between like cases. On Al₂O₃ on cation-terminated In₀.₅Ga₀.₅As(001): The disorder of so small a cell leaves a built-in field of about 0.5 V/nm in the film, in HSE06, which shifts its levels with depth."], "members": [{"member": "8.0 Å into the In₀.₅Ga₀.₅As from interface 1, the upper cation-terminated (001) face of In₀.₅Ga₀.₅As under Al₂O₃ (at As57, which was bonded to two Ga and two In)", "HSE06": 2.29, "HISS": 2.5, "r²SCAN": 2.14}, {"member": "5.0 Å into the In₀.₅Ga₀.₅As from interface 1, the upper cation-terminated (001) face of In₀.₅Ga₀.₅As under Al₂O₃ (at As75, which was bonded to two Ga and two In)", "HSE06": 2.2, "HISS": 2.43, "r²SCAN": 2.05}, {"member": "2.6 Å into the In₀.₅Ga₀.₅As from interface 1, the upper cation-terminated (001) face of In₀.₅Ga₀.₅As under Al₂O₃ (at As89, which was bonded to two Ga and two In)", "note": "In HSE06 these atoms have left their sites in the clean stack, by up to 2.1 Å: in charge +2 and +1, Ga263 and In99; in charge 0 and −1, In99. The energies and levels of such a charge include that rearrangement. A cell of twice the area moves HSE06's energy of charge +2 by +0.17 eV, +1 by +0.17 eV and 0 by +0.29 eV, so the values aren't converged to better than that.", "HSE06": 1.2, "HISS": 1.12, "r²SCAN": 1.28}], "agreement": {"margin": 0.05, "all methods": {"on_each_member's_sign": {"agree": 3, "disagree": 0}, "on_each_pair's_order": {"agree": 3, "disagree": 0}}, "HISS against HSE06": {"on_each_member's_sign": {"agree": 3, "disagree": 0}, "on_each_pair's_order": {"agree": 3, "disagree": 0}, "mean_difference": 0.12, "mean_absolute_difference_as_percent_of_the_mean_size": 9.1, "mean_absolute_difference_in_changes_between_members_as_percent_of_their_mean_size": 28.4}, "r²SCAN against HSE06": {"on_each_member's_sign": {"agree": 3, "disagree": 0}, "on_each_pair's_order": {"agree": 3, "disagree": 0}, "mean_difference": -0.0733, "mean_absolute_difference_as_percent_of_the_mean_size": 6.7, "mean_absolute_difference_in_changes_between_members_as_percent_of_their_mean_size": 21.1}}}, {"quantity": "the formation energy of charge −1, in eV, with atoms exchanged with their elements and the Fermi level at the valence edge of In₀.₅Ga₀.₅As", "methods_and_checks": ["Plane-wave PAW DFT, with waves that fade out about a cutoff of 510 eV and end at 561, the one k-point (¼, ¼, ¼) and 0.01 eV of Gaussian smearing. The meta-GGA r²SCAN and the screened hybrid HSE06 each relaxed all the atoms, at a fixed lattice. Each cell is a periodic stack of 200 to 350 atoms or so, and a charge's images are corrected for in a model of layered dielectrics. Each charge has the lowest form that a search found near that site with the charge kept at the defect. Where a level lies outside the stack's gap, one of its charges is only metastable, and may lie several eV over a form that gives its carrier to the bands. A layer's band edges are calculated apart, in the same functional on a k-mesh, and lined up by the potential at its inner atoms. They are the bulk material's, and lack a thin layer's confinement, though a monolayer's are those of the lone sheet. A crystal's have r²SCAN's shift from spin–orbit coupling, which nothing else has, and a glass's lie in the tails of its bands. Against 10 measured levels of dangling bonds at Si and SiC under SiO₂, HSE06 was 0.58 eV off on average (28% of the gap). That failed our check, as it did no better between like cases than predicting no change. On Si its +1/0 levels were on average 0.31 eV too low (28%), and its 0/−1 levels 0.13 eV too high (12%). On SiC those of a C adatom over a second-layer C, which may not be the measured centre, were 2.01 eV too high (62%). Against 46 measured levels of main-group defects in bulk crystals, placed in the middle of such stacks' channels, HSE06 gave a value for 43, and was 0.13 eV off on average (7% of the gap). That missed our marks, but beat predicting no change between like cases. Against 24 measured levels of transition metals placed likewise, HSE06 was 0.18 eV off on average (13% of the gap). That passed our check. Against 9 measured levels in insulators, which are less surely assigned, HSE06 gave a value for 7, and was 0.54 eV off on average (8% of the insulator's calculated gap), mostly too low. That missed our marks, but beat predicting no change between like cases. Against 36 measured valence offsets at insulators, HSE06 was 0.73 eV off on average (36% of their size), mostly too low. That missed our marks, but beat predicting no change between like cases. HSE06's isotropic hyperfine couplings were a median of 22% from 9 measured ones. That missed our marks, but beat predicting no change between like cases. On Al₂O₃ on cation-terminated In₀.₅Ga₀.₅As(001): The disorder of so small a cell leaves a built-in field of about 0.5 V/nm in the film, in HSE06, which shifts its levels with depth."], "members": [{"member": "8.0 Å into the In₀.₅Ga₀.₅As from interface 1, the upper cation-terminated (001) face of In₀.₅Ga₀.₅As under Al₂O₃ (at As57, which was bonded to two Ga and two In)", "HSE06": 2.74, "HISS": 3.04, "r²SCAN": 2.36}, {"member": "5.0 Å into the In₀.₅Ga₀.₅As from interface 1, the upper cation-terminated (001) face of In₀.₅Ga₀.₅As under Al₂O₃ (at As75, which was bonded to two Ga and two In)", "HSE06": 2.63, "HISS": 2.94, "r²SCAN": 2.26}, {"member": "2.6 Å into the In₀.₅Ga₀.₅As from interface 1, the upper cation-terminated (001) face of In₀.₅Ga₀.₅As under Al₂O₃ (at As89, which was bonded to two Ga and two In)", "note": "In HSE06 these atoms have left their sites in the clean stack, by up to 2.1 Å: in charge +2 and +1, Ga263 and In99; in charge 0 and −1, In99. The energies and levels of such a charge include that rearrangement. A cell of twice the area moves HSE06's energy of charge +2 by +0.17 eV, +1 by +0.17 eV and 0 by +0.29 eV, so the values aren't converged to better than that.", "HSE06": 2.43, "HISS": 2.64, "r²SCAN": 2.13}], "agreement": {"margin": 0.05, "all methods": {"on_each_member's_sign": {"agree": 3, "disagree": 0}, "on_each_pair's_order": {"agree": 3, "disagree": 0}}, "HISS against HSE06": {"on_each_member's_sign": {"agree": 3, "disagree": 0}, "on_each_pair's_order": {"agree": 3, "disagree": 0}, "mean_difference": 0.273, "mean_absolute_difference_as_percent_of_the_mean_size": 10.5, "mean_absolute_difference_in_changes_between_members_as_percent_of_their_mean_size": 32.3}, "r²SCAN against HSE06": {"on_each_member's_sign": {"agree": 3, "disagree": 0}, "on_each_pair's_order": {"agree": 3, "disagree": 0}, "mean_difference": -0.35, "mean_absolute_difference_as_percent_of_the_mean_size": 13.5, "mean_absolute_difference_in_changes_between_members_as_percent_of_their_mean_size": 25.8}}}, {"quantity": "the formation energy of charge −2, in eV, with atoms exchanged with their elements and the Fermi level at the valence edge of In₀.₅Ga₀.₅As", "methods_and_checks": ["Plane-wave PAW DFT, with waves that fade out about a cutoff of 510 eV and end at 561, the one k-point (¼, ¼, ¼) and 0.01 eV of Gaussian smearing. The meta-GGA r²SCAN and the screened hybrid HSE06 each relaxed all the atoms, at a fixed lattice. Each cell is a periodic stack of 200 to 350 atoms or so, and a charge's images are corrected for in a model of layered dielectrics. Each charge has the lowest form that a search found near that site with the charge kept at the defect. Where a level lies outside the stack's gap, one of its charges is only metastable, and may lie several eV over a form that gives its carrier to the bands. A layer's band edges are calculated apart, in the same functional on a k-mesh, and lined up by the potential at its inner atoms. They are the bulk material's, and lack a thin layer's confinement, though a monolayer's are those of the lone sheet. A crystal's have r²SCAN's shift from spin–orbit coupling, which nothing else has, and a glass's lie in the tails of its bands. Against 10 measured levels of dangling bonds at Si and SiC under SiO₂, HSE06 was 0.58 eV off on average (28% of the gap). That failed our check, as it did no better between like cases than predicting no change. On Si its +1/0 levels were on average 0.31 eV too low (28%), and its 0/−1 levels 0.13 eV too high (12%). On SiC those of a C adatom over a second-layer C, which may not be the measured centre, were 2.01 eV too high (62%). Against 46 measured levels of main-group defects in bulk crystals, placed in the middle of such stacks' channels, HSE06 gave a value for 43, and was 0.13 eV off on average (7% of the gap). That missed our marks, but beat predicting no change between like cases. Against 24 measured levels of transition metals placed likewise, HSE06 was 0.18 eV off on average (13% of the gap). That passed our check. Against 9 measured levels in insulators, which are less surely assigned, HSE06 gave a value for 7, and was 0.54 eV off on average (8% of the insulator's calculated gap), mostly too low. That missed our marks, but beat predicting no change between like cases. Against 36 measured valence offsets at insulators, HSE06 was 0.73 eV off on average (36% of their size), mostly too low. That missed our marks, but beat predicting no change between like cases. HSE06's isotropic hyperfine couplings were a median of 22% from 9 measured ones. That missed our marks, but beat predicting no change between like cases. On Al₂O₃ on cation-terminated In₀.₅Ga₀.₅As(001): The disorder of so small a cell leaves a built-in field of about 0.5 V/nm in the film, in HSE06, which shifts its levels with depth."], "members": [{"member": "8.0 Å into the In₀.₅Ga₀.₅As from interface 1, the upper cation-terminated (001) face of In₀.₅Ga₀.₅As under Al₂O₃ (at As57, which was bonded to two Ga and two In)", "HSE06": 3.52, "HISS": 3.98, "r²SCAN": 2.95}, {"member": "5.0 Å into the In₀.₅Ga₀.₅As from interface 1, the upper cation-terminated (001) face of In₀.₅Ga₀.₅As under Al₂O₃ (at As75, which was bonded to two Ga and two In)", "HSE06": 3.39, "HISS": 3.85, "r²SCAN": 2.83}, {"member": "2.6 Å into the In₀.₅Ga₀.₅As from interface 1, the upper cation-terminated (001) face of In₀.₅Ga₀.₅As under Al₂O₃ (at As89, which was bonded to two Ga and two In)", "note": "In HSE06 these atoms have left their sites in the clean stack, by up to 2.1 Å: in charge +2 and +1, Ga263 and In99; in charge 0 and −1, In99. The energies and levels of such a charge include that rearrangement. A cell of twice the area moves HSE06's energy of charge +2 by +0.17 eV, +1 by +0.17 eV and 0 by +0.29 eV, so the values aren't converged to better than that.", "HSE06": 3.38, "HISS": 3.77, "r²SCAN": 2.87}], "agreement": {"margin": 0.05, "all methods": {"on_each_member's_sign": {"agree": 3, "disagree": 0}, "on_each_pair's_order": {"agree": 2, "disagree": 0, "too_close_to_tell": 1}}, "HISS against HSE06": {"on_each_member's_sign": {"agree": 3, "disagree": 0}, "on_each_pair's_order": {"agree": 2, "disagree": 0, "too_close_to_tell": 1}, "mean_difference": 0.437, "mean_absolute_difference_as_percent_of_the_mean_size": 12.7, "mean_absolute_difference_in_changes_between_members_as_percent_of_their_mean_size": 50.0}, "r²SCAN against HSE06": {"on_each_member's_sign": {"agree": 3, "disagree": 0}, "on_each_pair's_order": {"agree": 2, "disagree": 0, "too_close_to_tell": 1}, "mean_difference": -0.547, "mean_absolute_difference_as_percent_of_the_mean_size": 15.9, "mean_absolute_difference_in_changes_between_members_as_percent_of_their_mean_size": 42.9}}}]}